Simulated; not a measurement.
{"formula": "NiPtGe2", "space_group": "Pmc2_1", "property": "relaxed structure and formation energy", "method": {"name": "r²SCAN", "program": "our DFT code", "known_error": "On alloys and other crystals with few anions or none in our tests, it missed measured formation enthalpies by 0.05 eV per atom and volumes by 1.5% on average. Its competing phases and elements may have used any of our builds. Put on one zero, their energies agreed within 0.13 meV per atom in nine of ten, but about one magnetic run in fifty ended in another state."}, "notes": ["A learned potential took the relaxation's first steps, and DFT finished it. No distortion of lower symmetry was looked for, except any that an order of spins or orbitals brings, so the crystal may be unstable against one.", "The values with spin–orbit coupling rest on a further run, with no atom moved. All the others leave it out. In our tests on six compounds, our DFT code and VASP differed by 0.01 eV per atom on average in the coupling's effect on the formation energy.", "The hull is built from a list of measured and predicted phases of these elements, in the same method. Most of those were relaxed by a learned potential and then loosely by DFT, which in a few left the potential's cell as it was.", "In our tests the cohesive energies of 22 transition metals missed by 0.4 eV per atom on average, and a compound carries its elements' errors in proportion.", "The states at the Fermi level are averaged over about 0.1 eV.", "A label such as Ge1 counts that element's sites, in the structure's order.", "The formation energy is relative to ferromagnetic fcc Ni, fcc Pt and diamond Ge."], "caution": "Some of these results are doubtful; see the notes after them.", "structure": {"cell": {"a": 3.569, "b": 6.026, "c": 5.526}, "sites": [["Ni", "2a", 0, 0.0497, 0], ["Pt", "2b", 0.5, 0.4344, 0.0013], ["Ge", "2a", 0, 0.3159, 0.319], ["Ge", "2b", 0.5, 0.1433, 0.6941]], "relaxed_in": "r²SCAN", "before_relaxation": {"source": "a calculated one from the Open Quantum Materials Database", "space_group": "Pmc2_1", "cell": {"a": 3.527, "b": 6.113, "c": 5.66}, "sites": [["Ni", "2a", 0, 0.0517, 0], ["Pt", "2b", 0.5, 0.4326, 0.0044], ["Ge", "2a", 0, 0.3136, 0.3206], ["Ge", "2b", 0.5, 0.1453, 0.6965]]}}, "values": {"formation_energy_eV_per_atom": -0.367, "energy_above_hull_meV_per_atom": 9, "cohesive_energy_eV_per_atom": 4.89, "band_gap_eV": 0.0, "states_at_fermi_level_per_eV_per_atom": 0.27, "unenhanced_sommerfeld_coefficient_mJ_per_K2_per_mol_of_atoms": 0.64, "density_g_per_cm3": 11.15, "volume_Å3_per_atom": 14.85, "magnetic_order": "none", "formation_energy_with_spin_orbit_eV_per_atom": -0.352, "band_gap_with_spin_orbit_eV": 0.0, "states_at_fermi_level_with_spin_orbit_per_eV_per_atom": 0.27, "dimensions_of_bonding": 3, "is_polar": true, "nearest_neighbours_Å": {"Ni–Ge": 2.38, "Pt–Ge": 2.44}, "neighbours": {"Ni": "6 Ge at 2.38 to 2.52 Å, 2 Ni at 2.83 Å and 2 Pt at 2.93 Å", "Pt": "6 Ge at 2.44 to 2.76 Å, 2 Pt at 2.87 Å and 2 Ni at 2.93 Å", "Ge1": "2 Ni at 2.38 and 2.42 Å and 4 Pt (2 at 2.54 and 2 at 2.60 Å)", "Ge2": "4 Ni (2 at 2.39 and 2 at 2.52 Å) and 2 Pt at 2.44 and 2.76 Å"}, "shortest_distances_of_other_pairs_Å": {"Ge–Ge": 2.93}, "lowest_mixture_of_other_formulas": [{"formula": "NiGe", "space_group": "Pnma", "share_of_atoms": 0.5, "formation_energy_eV_per_atom": -0.263, "structure_is_from": "the Materials Project"}, {"formula": "PtGe", "space_group": "Pnma", "share_of_atoms": 0.5, "formation_energy_eV_per_atom": -0.471, "structure_is_from": "the Materials Project"}], "energy_above_that_mixture_meV_per_atom": 0}, "notes_on_the_results": {"notes": ["The crystal lies 9 meV per atom above another structure of this formula, one from OQMD in space group P2_1/m. That structure has a formation energy of −0.377 eV per atom and 14.9 Å³ per atom, and is listed with 8 atoms in its primitive cell. On its own mesh of k-points, that structure's gap is zero in r²SCAN.", "No lower state came from starting with parallel spins.", "Its electrons could fill whole bands, but these overlap the next by at least 1.85 eV."]}, "run_times": {"relaxation_and_ground_state": ["The learned potential PET-OMat, first guess at the structure, which DFT may not use (8 atoms): 9 s on 4 vCPUs (Intel Xeon).", "Our DFT code, r²SCAN single point, 5 runs (8 atoms): from 13 s (280 k-points, light settings) to 29 s (672 k-points) on 4 vCPUs (AMD EPYC), summing to 97 s.", "Our DFT code, r²SCAN relaxation (8 atoms, 320 k-points, 6 steps): 17 s on 16 vCPUs (AMD EPYC).", "Our DFT code, r²SCAN single point with band energies (8 atoms, 400 k-points, bands at 307 k-points): 16 s on 16 vCPUs (AMD EPYC).", "Our DFT code, r²SCAN single point with density of states (8 atoms, 192 k-points, 1,536-point k-mesh for the density of states): 9 s on 16 vCPUs (AMD EPYC).", "Our DFT code, r²SCAN+SOC single point with density of states (8 atoms, 192 k-points, 1,536-point k-mesh for the density of states): 37 s on 16 vCPUs (AMD EPYC).", "Together these used 28 vCPU-minutes."]}}